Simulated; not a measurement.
{"formula": "LaMo6Se4S4", "space_group": "P1", "property": "surface energy and work function", "of": {"face": "(0 0 1)", "terminations": ["half a plane of La, with Se at 0.80 Å and MoS at 1.64 Å beneath it as cut", "half a plane of La, with Se at 0.83 Å and MoSeS at 1.66 Å beneath it as cut"]}, "method": {"name": "r²SCAN on a slab", "program": "dft", "known_error": "In our r²SCAN tests, work functions were 0.2 eV too low on average and up to 0.7 (37 faces of 16 crystals), and five elements' mean surface energies within 21% of measurement; compounds' are untested."}, "notes": ["The surface stress is rough: in our test on one face of a metal, it went from 0.8 to 1.9 N/m with the mesh and the thickness.", "The cut leaves half of one plane on each side, and a face that ends in a whole plane can have very different values.", "The slab's two sides differ, so its energy and stress are their means, and any pair of numbers is in the order of the terminations.", "The slab is bare and stoichiometric. A learned potential (PET-OMat) chose its cut and starting positions, from which r²SCAN relaxed it, with its middle held. A reconstruction may have been missed, and no other thickness was tried."], "caution": "Some of these results are doubtful; see the notes after them.", "values": {"mean_surface_energy_J_per_m2": 0.63, "work_function_eV": [4.5, 4.6], "mean_tensile_surface_stress_averaged_over_directions_N_per_m": -1.7, "outer_atoms_move_out_from_slab_middle_A": [{"La": -1.46}, {"La": -1.57}]}, "structure": {"cell": {"a": 6.68, "b": 6.694, "c": 6.743, "alpha": 90.34, "beta": 90.87, "gamma": 90.66}, "sites": [["La", "1a", 0, 0, 0], ["Mo", "1a", 0.2465, 0.5389, 0.577], ["Mo", "1a", 0.426, 0.2179, 0.441], ["Mo", "1a", 0.4502, 0.5598, 0.2389], ["Mo", "1a", 0.5684, 0.4029, 0.7585], ["Mo", "1a", 0.594, 0.7501, 0.5556], ["Mo", "1a", 0.7749, 0.4232, 0.4207], ["Se", "1a", 0.2551, 0.86, 0.3725], ["Se", "1a", 0.3908, 0.7375, 0.8774], ["Se", "1a", 0.6268, 0.2282, 0.1187], ["Se", "1a", 0.8938, 0.6112, 0.7531], ["S", "1a", 0.1351, 0.3591, 0.2638], ["S", "1a", 0.2513, 0.2265, 0.7492], ["S", "1a", 0.7443, 0.114, 0.6189], ["S", "1a", 0.7688, 0.7362, 0.2478]], "relaxed_in": "r²SCAN", "starting_structure": "a calculated one from the Materials Project", "slab": {"atoms": 60, "thickness_A": 13.5, "surface_cell": {"a": 6.68, "b": 13.39, "gamma": 90.7}}}, "ground_state": {"method": "r²SCAN", "program": "dft", "energy_above_hull_meV_per_atom": 6, "magnetic_order": "none"}, "notes_on_the_results": {"notes": ["Relaxing moves La atoms by up to 1.7 Å, so the values are of a face that has rearranged, and may no longer end as it was cut.", "The cut breaks 4.5 La–S (2.83 to 3.17 Å), 4.5 La–Se (3.05 to 3.28 Å) and 4.5 Mo–Se (2.73 to 2.74 Å) bonds per nm², for the two new faces together.", "Another cut of this face gives 0.74 J/m², as the mean of its two sides.", "The remaining notes are on the crystal's structure and ground state.", "The ground state's Fermi level lies about 0.2 eV below a gap of about 1.0 eV, with 1 hole between them for every 15 atoms."]}, "run_times": {"this_property": ["The learned potential PET-OMat, first guess at the structure, which DFT may not use (15 atoms): 8 s on 4 vCPUs (Intel Xeon).", "The learned potential PET-OMat, screening and relaxations of candidate slabs, 3 runs (at most 112 atoms): from 90 s (1 face) to 5.4 min (14 faces) on 16 vCPUs, summing to 8.9 min.", "r²SCAN relaxation in a fixed cell (45 atoms, 24 k-points, cell with vacuum, 6 steps): 2.4 min on 16 vCPUs (Intel Xeon).", "r²SCAN single point, 2 runs: 7 s (45 atoms, 54 k-points, cell with vacuum) and 12 s (30 atoms, 450 k-points) on one H100 GPU.", "r²SCAN single point (15 atoms, 756 k-points): 75 s on 16 vCPUs (AMD EPYC).", "r²SCAN relaxation in a fixed cell, 4 runs (cell with vacuum): from 89 s (30 atoms, 36 k-points, 11 steps) to 1.8 min (60 atoms, 18 k-points, 6 steps) on 16 vCPUs (AMD EPYC), summing to 6.6 min.", "r²SCAN single point, 7 runs: from 74 s (15 atoms, 810 k-points) to 3.6 min (60 atoms, 45 k-points, cell with vacuum) on 16 vCPUs, summing to 14 min.", "r²SCAN single point with band energies, 2 runs (30 atoms, 81 k-points, bands at 20 k-points, cell with vacuum): 81 s to 3.5 min each on 16 vCPUs.", "Together these used 10 vCPU-hours and 19 s of an H100.", "These runs were for 5 cuts of its faces together."]}}